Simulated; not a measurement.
{"formula": "C2H10N2O6P2Zn2", "space_group": "P2_1/c", "property": "point defect", "of": {"defect": "F on O's site", "site": ["O", "4e", 0.433, 0.7304, 0.2047]}, "method": {"name": "DD-RSH-CAM supercell at one k-point, with the atoms held where r²SCAN+rVV10 left them after a search in PBEsol, and corrected for its size", "program": "VASP 6.6.1, with our DFT code for the band gap and the permittivities, and pydefect 0.10.1 for the correction", "known_error": "Seventeen donors' levels were 0.19 eV from measured ones on average, but the six deeper than 0.1 eV were 0.4 off and the worst 1.7."}, "notes": ["Charges from +1 to −1 were calculated, in a supercell of 96 atoms whose images lie 8.5 Å apart. There, at one mean-value k-point, away from Γ, VASP relaxed 13 defect structures with PBEsol, and then, with r²SCAN+rVV10, the best at each charge that the defect held. A relaxation stops, often at its first step in the second functional, once it is predicted to gain under 4 meV more in the first or 8 meV in the second, and that gain is counted. One that runs out of steps may have up to 50 meV left. The size correction (after Kumagai and Oba) uses a static permittivity of 4.1 to 5.3 by axis. Of three sites it is on the one that is lowest at a charge of +1, by 0.06 and 0.11 eV in PBEsol. Its other charges were started only there, and on another site its levels may differ.", "Only the nearest neighbours are listed, so longer bonds may be left out.", "In our tests on nine oxides of Zn, Cd or main-group metals, DD-RSH-CAM's gap was always wider than the measured one, by 0.7 eV on average. So this gap may be too wide, and levels may lie nearer one edge or both than is given.", "The remaining notes are on the crystal's structure and ground state.", "The gap in r²SCAN+rVV10 is typically 20 to 30% too narrow, by our tests."], "caution": "Some of these results are doubtful; see the notes after them.", "values": {"host_band_gap_eV": 9.84, "stable_charges": [1, -1], "transition_levels": [{"charges": "+1/-1", "above_valence_band_eV": 6.13, "below_conduction_band_eV": 3.71}]}, "structure": {"cell": {"a": 5.862, "b": 10.889, "c": 8.49, "beta": 118.88}, "sites": [["N", "4e", 0.1849, 0.1095, 0.4292], ["H", "4e", 0.0888, 0.1873, 0.4328], ["H", "4e", 0.1505, -0.0002, 0.7054], ["H", "4e", 0.141, 0.5818, 0.9278], ["H", "4e", 0.3524, 0.1076, 0.5506], ["H", "4e", 0.3836, 0.6423, 0.463], ["Zn", "4e", 0.276, 0.1203, 0.2317], ["C", "4e", 0.0305, 0.0005, 0.4224], ["P", "4e", 0.3071, 0.6541, 0.5958], ["O", "4e", 0.0101, 0.6658, 0.4998], ["O", "4e", 0.4042, 0.5404, 0.7151], ["O", "4e", 0.433, 0.7304, 0.2047]], "relaxed_in": "r²SCAN+rVV10", "starting_structure": "a measured one from the Crystallography Open Database"}, "ground_state": {"method": "r²SCAN+rVV10", "program": "our DFT code", "energy_above_hull_meV_per_atom": 76, "magnetic_order": "none"}, "notes_on_the_results": {"notes": ["VASP then ran DD-RSH-CAM on three of the defect's structures and on the perfect cell, with the atoms held. Those are the states that were stable in r²SCAN or might become so, and the hybrid hasn't tested any other charge. The valence-band top is the perfect cell's highest level, moved by r²SCAN's step from its k-point to the true top, and the gap of 9.8 eV is DD-RSH-CAM's by our DFT code. DD-RSH-CAM's share of exact exchange falls from 100% at short range to 39% at long range, which is the inverse of the crystal's electronic permittivity, and is half way between at 0.4 Å.", "As the Fermi level rises through the gap, the defect's charge goes from +1 to −1. (+1/−1) lies 6.13 eV above the valence-band top and 3.71 eV below the conduction-band bottom. It takes more than one electron at once (negative U), and there the charge 0 lies 0.40 eV higher.", "Counting from the valence-band top, the study from r²SCAN+rVV10's energies, in HSE06's gap of 7.1 eV, has (+1/−1) at 4.05 eV. That puts (+1/−1) 3.04 eV below HSE06's conduction-band bottom.", "At a charge of +1, it has 1 P at 1.61 Å, where O had 1 P at 1.52 Å, and lies 0.3 Å off the site. At a charge of −1, it has 1 H at 1.79 Å and 1 Zn at 1.86 Å, where O had 1 P at 1.52 Å and 1 Zn at 1.94 Å (of which 1 P is now 2.76 Å away), and lies 1.1 Å off the site, and one H atom has moved 1.0 Å away from the defect's site.", "At a charge of +1, DD-RSH-CAM leaves a force of 1.6 eV/Å, net of any in the perfect cell, on an atom, so that state might gain up to some tenths of an eV by relaxing."]}, "run_times": {"this_property": ["Our DFT code, r²SCAN DFPT permittivity and Born charges with their ground state (48 atoms, 24 k-points, further k-points of its own for the field's response): 44 s on 16 vCPUs (Intel Xeon).", "Our DFT code, RPA@r²SCAN dielectric matrix at one q-point with its ground state (48 atoms, 2 k-points, 1,980 empty bands, 150 eV screening cutoff): 1.8 min on 16 vCPUs (Intel Xeon).", "Our DFT code, DD-RSH-CAM single point (48 atoms, 12 k-points): 3.4 min on 16 vCPUs (Intel Xeon).", "Our DFT code, DD-RSH-CAM's screened stand-in single point with band energies (48 atoms, 12 k-points, bands at 2 k-points): 3.0 min on 16 vCPUs (Intel Xeon).", "Our DFT code, r²SCAN single point, 2 runs (48 atoms): 8 s (24 k-points) and 17 s (80 k-points) on 16 vCPUs (AMD EPYC).", "Our DFT code, r²SCAN single point with band energies, 2 runs (48 atoms, 24 k-points): 10 s (bands at 17 k-points) and 23 s (bands at 79 k-points) on 16 vCPUs (AMD EPYC).", "Our DFT code, HSE06 single point with band energies (48 atoms, 12 k-points, bands at 2 k-points): 3.9 min on 16 vCPUs (Intel Xeon).", "Our DFT code, r²SCAN single point with band energies (48 atoms, 40 k-points, bands at 4 k-points): 18 s on 16 vCPUs (Intel Xeon).", "Our DFT code, r²SCAN DFPT Γ-point phonons, permittivity and Born charges with their ground state (48 atoms, 24 k-points, further k-points of its own for the field's response): 2.9 min on 16 vCPUs (Intel Xeon).", "pydefect, finite-size charge corrections, 14 runs: 2 to 3 s each on 4 vCPUs, summing to 36 s.", "Its runs, timed or not, include those on the perfect crystal, and the semilocal search for the defect's structures."]}}